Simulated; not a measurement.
{"formula": "Ca2CdTeO6", "space_group": "P2_1/c", "property": "orbital make-up of the electronic states", "method": {"name": "r²SCAN, with Löwdin's projections of the states", "program": "our DFT code", "known_error": "In our tests on 61 crystals, our DFT code and VASP agreed within 0.05 eV on a centre and 1 point on a share nine times in ten, but another choice of orbitals often changes a share by 10 to 60% of itself, and typically moves a centre by 0.1 eV, or by 0.3 for an early metal's d and 0.7 for a metal's p."}, "notes": ["Our DFT code projects the states on free atoms' orbitals, made orthogonal by Löwdin's method, and our own script averages over energy, so counts and shares are approximate.", "A shell's centre is the mean energy of the middle 80% of its filled states, over all its element's atoms, and its marks are the means around their 10% and 90% points. Its count includes its share of the bonds, so a formally empty shell has one too.", "What a shell has below the lowest energy that is counted, as in the 2s bands of N, O and F, is left out, so its count can be short.", "In our tests against measurement (in arXiv:1505.05245 and arXiv:2007.11150), r²SCAN put the d states of Zn and Cd 1.6 to 3.2 eV too high.", "Energies are from the valence-band top, and states are counted down to −12 eV, or −17 for Cd 4d and Te 5s. A shell may have gaps between its marks, so its centre is a mean and needn't be a level. Weight in a distant band can pull a mark far out, and the centre too.", "The shares of the highest filled and the lowest empty state are means over any states that are degenerate with them. Those within 0.3 eV can differ, since a flatter band nearby can outweigh that state.", "The empty d shell of Ca is projected on for the shares, and not for the counts.", "The d shell of Ca is wide enough to take in part of the neighbours' states, so its weight in the filled states can be too high.", "These states are calculated without spin–orbit coupling, which would split Te 5p.", "The remaining notes are on the crystal's structure and ground state.", "The gap in r²SCAN is typically 20 to 30% too narrow, by our tests."], "caution": "Some of these results are doubtful; see the notes after them.", "values": {"filled_shells": {"Cd 4d": {"electrons_per_atom": 9.9, "centre_eV": -6.24, "lower_mark_eV": -6.7, "upper_mark_eV": -4.2}, "Te 5s": {"electrons_per_atom": 0.7, "centre_eV": -9.1, "lower_mark_eV": -9.3, "upper_mark_eV": -7.3}, "Te 5p": {"electrons_per_atom": 1.2, "centre_eV": -4.89, "lower_mark_eV": -6.5, "upper_mark_eV": -3.3}, "O 2p": {"electrons_per_atom": 5.2, "centre_eV": -1.92, "lower_mark_eV": -5.3, "upper_mark_eV": -0.4}}, "shares_within_0.3_eV_of_the_valence_band_top_percent": {"O 2p": 92, "Cd 4d": 4, "Ca 3d": 2, "the rest": 2}, "shares_within_0.3_eV_of_the_conduction_band_bottom_percent": {"O 2p": 28, "Te 5s": 16, "Ca 3d": 1, "the rest": 55}, "shares_of_the_highest_filled_state_percent": {"O 2p": 90, "Cd 4d": 6, "Ca 3d": 3, "the rest": 1}, "shares_of_the_lowest_empty_state_percent": {"O 2p": 25, "Te 5s": 15, "the rest": 59}}, "structure": {"cell": {"a": 5.541, "b": 5.798, "c": 9.644, "beta": 124.38}, "sites": [["Ca", "4e", 0.2279, 0.058, 0.7452], ["Cd", "2a", 0, 0, 0], ["Te", "2d", 0.5, 0, 0.5], ["O", "4e", 0.1656, 0.1772, 0.4503], ["O", "4e", 0.2608, 0.7247, 0.4296], ["O", "4e", 0.3885, 0.0547, 0.2733]], "relaxed_in": "r²SCAN", "starting_structure": "a calculated one from the Open Quantum Materials Database"}, "ground_state": {"method": "r²SCAN", "program": "our DFT code", "energy_above_hull_meV_per_atom": 0, "magnetic_order": "none"}, "notes_on_the_results": {"notes": ["The rest of the states lies in shells that aren't named, such as most elements' outer s, or in no orbital, as between the atoms. At the conduction-band bottom it is so large that the named shells are a poor description. Most metals' empty p shells aren't projected on, so their neighbours' counts and shares take in part of that weight."]}, "run_times": {"this_property": ["Our DFT code, r²SCAN single point with density of states, 2 runs (20 atoms, 100 k-points, 700-point k-mesh for the density of states): 37 to 41 s each on 16 vCPUs (AMD EPYC).", "Of these, the runs added for the analysis of the shells (methods run: r²SCAN) used 11 vCPU-minutes.", "Of these, the runs added for the analysis of the band edges (methods run: r²SCAN) used 9.9 vCPU-minutes.", "A calculation may also rest on runs that weren't added for it."]}}